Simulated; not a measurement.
{"formula": "Cu2MgSnTe4", "space_group": "I-4", "property": "point defect", "of": {"defect": "Li on Mg's site"}, "method": {"name": "HSE06 supercell at one k-point, with the atoms held where r²SCAN+rVV10 left them after a search in PBEsol, and corrected for its size", "program": "VASP 6.6.1, with our DFT code for the band gap and the permittivities, and pydefect 0.10.1 for the correction"}, "notes": ["Charges from +1 to −1 were calculated, in a supercell of 48 atoms whose images lie 11.6 Å apart. There, at one mean-value k-point, away from Γ, VASP relaxed eight defect structures with PBEsol, and then, with r²SCAN+rVV10, the best at each charge that the defect held. A relaxation stops, often at its first step in the second functional, once it is predicted to gain under 4 meV more in the first or 8 meV in the second, and that gain is counted. One that runs out of steps may have up to 50 meV left. The size correction (after Kumagai and Oba) uses a static permittivity of 11.8 to 12.0 by axis, from our DFT code's perturbation theory with r²SCAN. That functional gives this crystal a direct gap of only 0.30 eV, so the permittivity is a rough one, from a coarse k-mesh that avoids the points of high symmetry.", "Only the nearest neighbours are listed, so longer bonds may be left out.", "A shallow level's depth isn't the hybrid's own, since the model takes its mass and permittivity from the study in r²SCAN.", "The remaining notes are on the crystal's structure and ground state.", "The ground state's two gaps alone don't show whether spin–orbit coupling has inverted the bands.", "r²SCAN+rVV10 puts Cu's and Ag's filled d levels too high, so such a compound's gap is typically 0.6 to 1.1 eV too narrow, and can close.", "With spin–orbit coupling a gap in r²SCAN+rVV10 is usually too narrow, unless the bands are inverted, so it needn't be nearer the real one than the gap without."], "values": {"host_band_gap_eV": 0.71, "stable_charges": [0, -1], "transition_levels": [{"charges": "0/-1", "above_valence_band_eV": 0.05, "below_conduction_band_eV": 0.66, "kind": "shallow acceptor"}]}, "structure": {"cell": {"a": 6.178, "c": 12.358}, "sites": [["Cu", "2a", 0, 0, 0], ["Cu", "2c", 0, 0.5, 0.25], ["Mg", "2b", 0, 0, 0.5], ["Sn", "2d", 0, 0.5, 0.75], ["Te", "8g", 0.2196, 0.2509, 0.1233]], "relaxed_in": "r²SCAN+rVV10", "starting_structure": "a calculated one from the Open Quantum Materials Database"}, "ground_state": {"method": "r²SCAN+rVV10", "program": "our DFT code", "energy_above_hull_meV_per_atom": 30, "magnetic_order": "none"}, "notes_on_the_results": {"notes": ["VASP then ran HSE06 on two of the defect's structures and on the perfect cell, with the atoms held. Those are the states that were stable in r²SCAN or might become so, and the hybrid hasn't tested any other charge. The valence-band top is the perfect cell's highest level, moved by r²SCAN's step from its k-point to the true top, and the gap of 0.7 eV is HSE06's by our DFT code. These values leave out spin–orbit coupling, which narrows the ground state's gap by 0.15 eV.", "As the Fermi level rises through the gap, the defect's charge goes from 0 to −1. (0/−1) is shallow: no deeper state of its hole was found, and a hydrogen-like model with a calculated band mass of 0.49 free-electron masses binds it by roughly 0.047 eV. No positive state was found to be stable in the gap.", "Counting from the valence-band top, the study from r²SCAN+rVV10's energies, in the same gap, has (0/−1) shallow, about 0.047 eV from the valence-band top by a hydrogen-like model.", "At a charge of −1, it has 4 Te at 2.68 Å, where Mg had 4 Te at 2.77 Å."], "on_the_method": {"known_error": "Only two deep acceptors' levels were checked, which were 0.06 and 0.13 eV deeper than measured."}}, "run_times": {"this_property": ["Our DFT code, r²SCAN single point, 2 runs (8 atoms): 8 s (36 k-points) and 13 s (144 k-points) on 4 vCPUs (AMD EPYC).", "Our DFT code, r²SCAN single point with band energies, 3 runs (8 atoms, 5×5×5 k-mesh): from 11 s (bands at 3 k-points) to 29 s (bands at 80 k-points) on 4 vCPUs (AMD EPYC), summing to 53 s.", "Our DFT code, HSE06 single point with band energies, 2 runs (8 atoms, 75 k-points): 70 s (bands at 3 k-points) and 91 s (bands at 2 k-points) on 16 vCPUs.", "Our DFT code, HSE06 single point (8 atoms, 75 k-points): 54 s on 16 vCPUs (Intel Xeon).", "Our DFT code, r²SCAN single point with band energies (8 atoms, 75 k-points, bands at 4 k-points): 14 s on 4 vCPUs (Intel Xeon).", "Our DFT code, r²SCAN DFPT permittivity and Born charges with their ground state (8 atoms, 32 k-points): 14 min on 4 vCPUs (Intel Xeon).", "Our DFT code, r²SCAN DFPT Γ-point phonons with their ground state (8 atoms, 32 k-points): 14 min on 16 vCPUs (Intel Xeon).", "pydefect, finite-size charge corrections, 8 runs: 2 s each on 4 vCPUs, summing to 16 s.", "Its runs, timed or not, include those on the perfect crystal, and the semilocal search for the defect's structures."]}}